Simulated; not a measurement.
{"formula": "Tl2CuPa2S6", "space_group": "C2/m", "property": "refractive index and optical absorption", "method": {"name": "r²SCAN+rVV10 by independent particles, moved to HSE06's gap, without excitons, local fields, phonons or spin–orbit coupling", "program": "dft", "known_error": "We have no test on magnets, and in our tests on 54 other crystals with direct gaps over 1.2 eV, it missed the refractive index measured below the gap by 3% on average."}, "notes": ["Spin–orbit coupling, which is left out, splits a partly filled f shell, and may change the gap and this spectrum markedly.", "The onsets share the error of HSE06's gap. We have no test on such magnets, and in our tests on four magnetic dioxides of actinides HSE06 missed the measured gap by 0.3 eV on average.", "Coordinates of k are in the reciprocal axes of the conventional cell.", "The remaining notes are on the crystal's structure and ground state.", "Few compounds of Pa have been made, so a missing competing phase is likelier than usual.", "A partly filled 5f shell has several states in r²SCAN, and a calculation can end in one that is up to 0.1 eV per atom above the lowest, with another gap and another ranking of the magnetic orders.", "r²SCAN puts the filled 5f levels of protactinium too high and the empty ones too low, so the real gap may be much wider than r²SCAN's.", "The ground state's two gaps alone don't show whether spin–orbit coupling has inverted the bands.", "With spin–orbit coupling a gap in r²SCAN+rVV10 is usually too narrow, unless the bands are inverted, so it needn't be nearer the real one than the gap without.", "r²SCAN+rVV10 can choose the wrong magnetic order, or give one to a crystal that really has none."], "caution": "Some of these results are doubtful; see the notes after them.", "structure": {"cell": {"a": 6.562, "b": 12.59, "c": 7.664, "beta": 104.52}, "sites": [["Tl", "4g", 0, 0.1445, 0], ["Cu", "2c", 0, 0, 0.5], ["Pa", "4h", 0, 0.3357, 0.5], ["S", "4i", 0.2451, 0, 0.3458], ["S", "8j", 0.2505, 0.1962, 0.7172]], "relaxed_in": "r²SCAN+rVV10", "starting_structure": "a calculated one from the Alexandria database"}, "values": {"refractive_index_at_long_wavelengths": 2.82, "electronic_permittivity": 7.96, "refractive_index_at_589_nm": 2.94, "refractive_index_at_589_nm_by_polarisation": {"at 24° from a": 2.72, "nearly perpendicular to the ab plane": 2.85, "at 26° from b": 3.23}, "birefringence_at_long_wavelengths": 0.557, "birefringence_at_589_nm": 0.519, "abbe_number": null, "onset_of_direct_absorption_at_1_per_μm_eV": 0.99, "onset_above_band_gap_eV": 0.0, "onset_of_direct_absorption_at_10_per_μm_eV": 1.06, "direct_absorption_at_589_nm_per_μm": 2.8, "efficiency_of_an_ideal_solar_cell_0.5_μm_thick_by_direct_absorption_percent": 29.7}, "ground_state": {"method": "r²SCAN+rVV10", "program": "dft", "energy_above_hull_meV_per_atom": 88, "magnetic_order": "ferromagnetic", "kind_of_order_is_decided_in_this_method": false}, "notes_on_the_results": {"notes": ["Every transition is moved up by 0.61 eV, which makes the least direct gap 0.99 eV, as in HSE06. That is also its band gap.", "The transition across r²SCAN+rVV10's least direct gap, at the zone-boundary point k = (0.5, 0.5, −0.5), is weak: its Kane energy 2|p|²/m is 0.04 eV, as a mean over polarisations. The first transition at that point whose mean Kane energy is 1 eV or more lies 2.81 eV higher. But absorption is strong just above that gap, so the transition across the least direct gap doesn't describe the edge.", "The polarisations' onsets lie close together: their spread, from where one reaches 1 per μm to where all do, is 0.07 eV.", "Up to 8 eV, the mean ε₂, smoothed by 0.1 eV, has peaks of 5.3 at 1.1 eV and 8.6 at 5.6 eV.", "Light of 589 nm lies above the direct gap, so the index there is the real part of a complex one, which we haven't tested and which can change fast with the wavelength. The mean index rises by 0.2238 from 656 to 486 nm, for an Abbe number of 8.7, which doesn't count, since the crystal absorbs at or near those wavelengths.", "Sunlight (AM1.5G) offers 48.8 mA/cm² above the band gap of 0.99 eV, of which a film 500 nm thick on a mirror, with no reflection at its front, absorbs 46.1. With only the radiative loss of a perfect absorber with that gap, a film's efficiency would be 29.7%. That is as uncertain as the absorption near the edge.", "The shift exceeds the gap that it corrects, so the strength of the absorption near the edge is uncertain. Where that absorption is strong, the index is uncertain too, even at long wavelengths. In a magnet one shift for all transitions is crude, and those within an ion's own shell, which colour many such crystals, are missing. Its magnetic order, with its orbitals, has less symmetry than the given structure, and so adds to any difference between polarisations. Domains, or warmth, would average that part out. With Tl and Pa, spin–orbit coupling could lower the edge by anything from almost nothing to about 1.2 eV, and no value from this spectrum is corrected for that. If p, d or f levels of Tl and Pa form a band edge, spin–orbit coupling mixes them, which can brighten a weak or forbidden transition, though not one that parity forbids. r²SCAN+rVV10 misplaces the f levels of Pa, so the transitions from or to them are unreliable.", "The remaining notes are on the crystal's structure and ground state.", "The ground state's moments on protactinium are the spins alone, without the orbital moments that spin–orbit coupling brings. The real moments on protactinium, and their order, may be quite different, or they may vanish.", "The magnetic order is undecided, since an order that lay near or below parallel spins in rougher runs has no final run on this structure.", "A distortion to a lower symmetry strains the crystal by up to 0.8% and shifts atoms by up to 0.05 Å, which is averaged out in the structure that is given."]}, "run_times": {"this_property": ["HSE06 single point with band energies (11 atoms, 36 k-points, bands at 9 k-points, spin-polarised): 8.1 min on 16 vCPUs (Intel Xeon).", "PBEsol+U single point (11 atoms, 12 k-points, spin-polarised): 2.2 min on 4 vCPUs (Intel Xeon).", "HSE06 single point (11 atoms, 36 k-points, spin-polarised): 4.9 min on 16 vCPUs (Intel Xeon).", "r²SCAN+rVV10 single point with independent-particle optics, 2 runs (11 atoms, 144 k-points, spin-polarised): 1.7 min (1 k-point for the optics, 39 empty bands) and 18 min (79 empty bands, k·p interpolation between the k-points) on 16 vCPUs (Intel Xeon).", "Together these used 8.8 vCPU-hours."]}}